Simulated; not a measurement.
{"series": "Ta adatoms on Co(0001), under strain", "what_changes": "the biaxial strain", "about": "These values are gathered from the members' own records, and the series may have further members that aren't given here. A pair of members is compared in the methods that have both. The methods disagree on it if two put it in opposite orders, each by more than any stated margin, and it's otherwise too close to tell if one is within that margin. Signs are counted likewise. A percentage is null where the mean size is within the margin. Agreement between methods doesn't show that they're right.", "quantities": [{"quantity": "barrier for hopping, in the easiest direction, in eV", "methods_and_checks": [{"for": ["3% of biaxial compression", "1.5% of biaxial compression", "1.5% of biaxial tension", "3% of biaxial tension"], "about": "Plane-wave PAW in the DFT code. Sites and paths were searched on a learned potential that was corrected to each member's first method, and were converged in every semilocal one, while any hybrid's values are single points. A barrier for hopping is the highest saddle on the lowest route that was found from the adatom's lowest site to a copy of it, less that site's energy. On flat faces, mostly of metals, r²SCAN+rVV10's barriers have a median error of 26% against 87 measurements, which misses our mark of 20%. No strained, capped, alloyed or partly covered metal was among them."}, {"for": ["no strain"], "about": "Plane-wave PAW in the DFT code. Sites and paths were searched on a learned potential that was corrected to each member's first method, and were converged in every semilocal one, while any hybrid's values are single points. A barrier for hopping is the highest saddle on the lowest route that was found from the adatom's lowest site to a copy of it, less that site's energy. On flat faces, mostly of metals, r²SCAN+rVV10's barriers have a median error of 26% against 87 measurements, which misses our mark of 20%."}], "members": [{"member": "3% of biaxial compression", "RPBE": 0.242, "r²SCAN+rVV10": 0.171}, {"member": "1.5% of biaxial compression", "RPBE": 0.263, "r²SCAN+rVV10": 0.205}, {"member": "no strain", "RPBE": 0.279, "r²SCAN+rVV10": 0.237}, {"member": "1.5% of biaxial tension", "RPBE": 0.291, "r²SCAN+rVV10": 0.267}, {"member": "3% of biaxial tension", "RPBE": 0.304, "r²SCAN+rVV10": 0.299}], "agreement": {"margin": 0.02, "r²SCAN+rVV10 against RPBE": {"on_each_member's_sign": {"agree": 5, "disagree": 0}, "on_each_pair's_order": {"agree": 7, "disagree": 0, "too_close_to_tell": 3}, "mean_difference": -0.04, "mean_absolute_difference_as_percent_of_the_mean_size": 14.5, "mean_absolute_difference_in_changes_between_members_as_percent_of_their_mean_size": 109.2}}}, {"quantity": "adsorption energy, in eV", "methods_and_checks": ["Plane-wave PAW in the DFT code. Sites and paths were searched on a learned potential that was corrected to each member's first method, and were converged in every semilocal one, while any hybrid's values are single points. An adsorption energy is from the clean slab and the free atom, and is negative where the atom binds. Against 26 measured adsorption energies of metal atoms, nearly all on metals, r²SCAN+rVV10's median error is 26% (0.53 eV; always guessing the measured median gives 15%), and it binds too strongly in 21. That misses our mark of 10%."], "members": [{"member": "3% of biaxial compression", "RPBE": -5.904, "r²SCAN+rVV10": -6.528}, {"member": "1.5% of biaxial compression", "RPBE": -5.967, "r²SCAN+rVV10": -6.566}, {"member": "no strain", "RPBE": -6.006, "r²SCAN+rVV10": -6.568}, {"member": "1.5% of biaxial tension", "RPBE": -6.037, "r²SCAN+rVV10": -6.545}, {"member": "3% of biaxial tension", "RPBE": -6.068, "r²SCAN+rVV10": -6.51}], "agreement": {"margin": 0.02, "r²SCAN+rVV10 against RPBE": {"on_each_member's_sign": {"agree": 5, "disagree": 0}, "on_each_pair's_order": {"agree": 2, "disagree": 5, "too_close_to_tell": 3}, "mean_difference": -0.547, "mean_absolute_difference_as_percent_of_the_mean_size": 9.1, "mean_absolute_difference_in_changes_between_members_as_percent_of_their_mean_size": 114.3}}}]}